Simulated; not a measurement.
{"formula": "Cu2CdSiSeS3", "space_group": "Cm", "property": "spontaneous polarisation and its reversal", "method": {"name": "r²SCAN, with a search for a non-polar structure from which the Berry phase could be followed, at 0 K", "program": "The DFT code, with our own scripts for that search", "known_error": "The error of these figures isn't known, since our tests against measurement counted no such run."}, "notes": ["Of four far references that were found, DFT was given only the one that a learned potential, PET-OMat, chose after relaxing each itself. No value here is the potential's.", "References were sought only in the crystal's primitive cell. An antipolar order that needs a larger cell wasn't tried, and could lie far lower, even below the crystal.", "The search can miss a real ferroelectric, as in our tests it did NaNO₂, which reverses by turning its groups.", "The remaining notes are on the crystal's structure and ground state.", "r²SCAN puts Cu's and Ag's filled d levels too high, so such a compound's gap is typically 0.6 to 1.1 eV too narrow, and can close."], "caution": "Some of these results are doubtful; see the notes after them.", "values": {"spontaneous_polarisation_μC_per_cm2": null, "switching_barrier_upper_bound_meV_per_atom": null, "polar_well_depth_upper_bound_meV_per_atom": null, "ideal_switching_field_upper_bound_MV_per_cm": null}, "structure": {"cell": {"a": 7.823, "b": 7.805, "c": 6.473, "beta": 126.49}, "sites": [["Cu", "4b", 0, 0.2357, 0], ["Cd", "2a", 0.4908, 0, 0.4784], ["Si", "2a", 0.9813, 0, 0.4806], ["Se", "2a", 0.3443, 0, 0.7537], ["S", "2a", 0.8945, 0, 0.7394], ["S", "4b", 0.3595, 0.2823, 0.2265]], "relaxed_in": "r²SCAN", "starting_structure": "a calculated one from the Open Quantum Materials Database"}, "ground_state": {"method": "r²SCAN", "program": "dft", "energy_above_hull_meV_per_atom": 14, "magnetic_order": "none"}, "notes_on_the_results": {"notes": ["This run failed a check, so its figures are only in these notes, as calculated, and aren't given as values. The non-polar structure that was found is so distant that, without a firm path to it, it says little of the polar well.", "No polarisation or barrier is given. The reference is a non-polar structure halfway to the reversed crystal, but it has no gap, or one under 0.15 eV, in r²SCAN (whose gaps are usually too narrow). Each atom is taken straight to a nearby place of its kind in the reversed copy, so routes on which a group turns far, and most on which layers slide, aren't tried.", "Relaxed with its symmetry held, the reference has space group P-1, and came out 504 meV per atom above the crystal.", "With its own axes and origin, it has a = 5.269 Å, b = 5.304 Å, c = 6.632 Å, alpha = 108.16°, beta = 108.06° and gamma = 92.56°, with Cu at 1a (0, 0, 0), Cu at 1e (0.5, 0.5, 0), Cd at 1f (0.5, 0, 0.5), Si at 1g (0, 0.5, 0.5), Se at 1b (0, 0, 0.5), S at 1h (0.5, 0.5, 0.5) and S at 2i (0.1361, 0.6368, 0.87).", "The reference lies so high that it says little of how firmly the crystal is polar, and no depth is given for the polar well.", "The search found only far references, which take a large shear, or a shift of over 1.2 Å for some atom or 0.56 Å as a root mean square. A real crystal may well not switch by so long a route."]}, "run_times": {"this_property": ["The learned potential PET-OMat, screening of polarisation-switching paths (8 atoms, 4 paths): 21 s on 4 vCPUs (AMD EPYC).", "r²SCAN relaxation, 2 runs (8 atoms): 16 s (4×4×4 k-mesh, 12 steps) and 18 s (245 k-points, 8 steps) on 16 vCPUs (AMD EPYC).", "r²SCAN single point (8 atoms, 560 k-points): 17 s on 16 vCPUs (AMD EPYC).", "Together these used 15 vCPU-minutes."]}}